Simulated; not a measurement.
{"formula": "La2BiRhO6", "space_group": "P2_1/c", "property": "refractive index and optical absorption", "method": {"name": "r²SCAN by independent particles, moved to HSE06's gap, without excitons, local fields, phonons or spin–orbit coupling", "program": "dft", "known_error": "In our tests on 54 crystals with direct gaps over 1.2 eV, it missed the refractive index measured below the gap by 3% on average, while Abbe numbers were about a quarter too high, and absorption near the edge was often only half the measured."}, "notes": ["If p, d or f levels of Bi form a band edge, spin–orbit coupling mixes them, which can brighten a weak or forbidden transition, though not one that parity forbids, and can shrink the spread between polarisations. r²SCAN misplaces the f levels of La, so the transitions from or to them are unreliable.", "If this gap lies between the filled and the empty d levels of Rh, excitations within that shell can absorb light far below it.", "The onsets share the error of HSE06's gap. In our tests on 13 compounds of Ru, Rh or Os without moments, to which it gave under 2.3 eV, HSE06's gap was always wider than the measured one, by 0.35 eV on average.", "Coordinates of k are in the reciprocal axes of the conventional cell.", "The remaining notes are on the crystal's structure and ground state.", "In our tests on compounds of Rh, Ir, Pd, Pt or Au with oxygen or a halogen, the gap in r²SCAN was typically 30 to 50% narrower than HSE06's, which may itself be too wide.", "With spin–orbit coupling a gap in r²SCAN is usually too narrow, so it needn't be nearer the real one than the gap without."], "caution": "Some of these results are doubtful; see the notes after them.", "values": {"refractive_index_at_long_wavelengths": 2.46, "electronic_permittivity": 6.06, "refractive_index_at_589_nm": 2.64, "refractive_index_at_589_nm_by_polarisation": {"nearly perpendicular to the ab plane": 2.57, "at 7° from a": 2.65, "along b": 2.69}, "birefringence_at_long_wavelengths": 0.094, "birefringence_at_589_nm": 0.121, "abbe_number": null, "onset_of_direct_absorption_at_1_per_μm_eV": 2.76, "onset_above_band_gap_eV": 0.15, "onset_of_direct_absorption_at_10_per_μm_eV": 2.96, "direct_absorption_at_589_nm_per_μm": 0, "efficiency_of_an_ideal_solar_cell_0.5_μm_thick_by_direct_absorption_percent": 7.2}, "structure": {"cell": {"a": 5.723, "b": 6.073, "c": 9.925, "beta": 123.61}, "sites": [["La", "4e", 0.272, 0.0628, 0.75], ["Bi", "2a", 0, 0, 0], ["Rh", "2d", 0.5, 0, 0.5], ["O", "4e", 0.1454, 0.0531, 0.2694], ["O", "4e", 0.2642, 0.6845, 0.0589], ["O", "4e", 0.3936, 0.2111, 0.067]], "relaxed_in": "r²SCAN", "starting_structure": "a calculated one from the Alexandria database"}, "ground_state": {"method": "r²SCAN", "program": "dft", "energy_above_hull_meV_per_atom": 105, "magnetic_order": "none"}, "notes_on_the_results": {"notes": ["Every transition is moved up by 1.07 eV, which makes the least direct gap 2.74 eV, as in HSE06. The band gap in HSE06 is 2.62 eV, and without phonons nothing is absorbed between the two.", "The transition across r²SCAN's least direct gap, at a point near k = (0, 0.43, 0), is weak: its Kane energy 2|p|²/m is 0.23 eV, as a mean over polarisations. That is summed over the 2 transitions within about 0.03 eV of the lowest. The first transition at that point whose mean Kane energy is 1 eV or more lies 2.34 eV higher.", "Some polarisation reaches 1 per μm at 2.74 eV, and at 2.90 eV all of them do, a spread of 0.16 eV. The first polarisation lies at 22° from a and the last along b, 90° apart.", "Up to 10 eV, the mean ε₂, smoothed by 0.1 eV, has peaks of 4.3 at 3.5 eV, 6.8 at 5.5 eV, 6.5 at 7.2 eV and 5.2 at 9.0 eV.", "The mean index rises by 0.1983 from 656 to 486 nm, for an Abbe number of 8.3, which doesn't count, since the crystal absorbs at or near those wavelengths.", "Sunlight (AM1.5G) offers 4.8 mA/cm² above the band gap of 2.62 eV, of which a film 500 nm thick on a mirror, with no reflection at its front, absorbs 3.4 by direct transitions. With only the radiative loss of a perfect absorber with that gap, a film's efficiency would be 7.2%.", "Spin–orbit coupling, which is left out, narrows the least direct gap by 0.17 eV, and may move the onsets by as much. A solar cell's efficiency could be far from this one."]}, "run_times": {"this_property": ["HSE06 single point with band energies (20 atoms, 60 k-points, bands at 9 k-points): 49 s on 16 vCPUs (AMD EPYC).", "r²SCAN single point with independent-particle optics (20 atoms, 60 k-points, 210 bands, k·p interpolation between the k-points): 1.9 min on 4 vCPUs (AMD EPYC).", "r²SCAN single point with independent-particle optics (20 atoms, 60 k-points, 1 k-point for the optics, 87 empty bands): 34 s on 4 vCPUs (AMD EPYC).", "Together these used 23 vCPU-minutes."]}}